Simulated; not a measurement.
{"formula": "Gd2CoSiI2", "space_group": "P3m1", "property": "orbital make-up of the electronic states", "method": {"name": "r²SCAN+rVV10, with Löwdin's projections of the states", "program": "our DFT code", "known_error": "In our tests on 61 crystals, our DFT code and VASP agreed within 0.05 eV on a centre and 1 point on a share nine times in ten, but another choice of orbitals often changes a share by 10 to 60% of itself, and typically moves a centre by 0.1 eV, or by 0.3 for an early metal's d and 0.7 for a metal's p."}, "notes": ["Our DFT code projects the states on free atoms' orbitals, made orthogonal by Löwdin's method, and our own script averages over energy, so counts and shares are approximate.", "A shell's centre is the mean energy of the middle 80% of its filled states, over all its element's atoms, and its marks are the means around their 10% and 90% points. Its count includes its share of the bonds, so a formally empty shell has one too.", "r²SCAN puts Gd's filled 4f states about 3 eV too high, and its empty ones too low.", "Energies are from the Fermi level, and states are counted down to −12 eV, or −17 for Gd 5d, Si 3p and I 5p. A shell may have gaps between its marks, so its centre is a mean and needn't be a level. Weight in a distant band can pull a mark far out, and the centre too.", "Densities of states are of both spins, and are converged to about 5%, except beside narrow peaks and in dips. Those at the Fermi level are averaged over about 0.1 eV, so beside a steep edge they take in its tail.", "The rest of the states lies in shells that aren't named, such as most elements' outer s, or in no orbital, as between the atoms. Most metals' empty p shells aren't projected on, so their neighbours' counts and shares take in part of that weight.", "The d shell of Gd is wide enough to take in part of the neighbours' states, so its weight in the filled states and at the Fermi level can be too high.", "These states are calculated without spin–orbit coupling, which would split Gd 4f and I 5p.", "The remaining notes are on the crystal's structure and ground state.", "Without a U, r²SCAN+rVV10 can turn an insulating oxide or halide with moments into a metal.", "r²SCAN+rVV10 can give a metal moments that are too large, or that the real one lacks, and can choose the wrong order."], "caution": "The crystal's structure or ground state is in some doubt; see the notes after the results.", "values": {"filled_shells": {"Gd 5d": {"electrons_per_atom": 2.1, "centre_eV": null, "lower_mark_eV": null, "upper_mark_eV": -0.4}, "Gd 4f": {"electrons_per_atom": 7.1, "centre_eV": -5.24, "lower_mark_eV": -5.3, "upper_mark_eV": -5.2}, "Co 3d": {"electrons_per_atom": 7.9, "centre_eV": -1.53, "lower_mark_eV": -3.0, "upper_mark_eV": -0.4}, "Si 3p": {"electrons_per_atom": 3.1, "centre_eV": -2.56, "lower_mark_eV": -4.3, "upper_mark_eV": -0.5}, "I 5p": {"electrons_per_atom": 5.2, "centre_eV": -3.36, "lower_mark_eV": -4.6, "upper_mark_eV": -2.1}}, "states_at_the_fermi_level_per_eV_per_atom": 0.29, "mean_states_per_eV_per_atom_in_ranges_from_the_fermi_level": {"−1.5 to 0 eV": 0.73, "−0.3 to 0 eV": 0.69, "0 to 0.3 eV": 0.23, "0 to 1.5 eV": 0.45}, "shares_at_the_fermi_level_percent": {"Co 3d": 46, "Gd 5d": 26, "Si 3p": 15, "I 5p": 3, "Gd 4f": 2, "the rest": 7}, "states_at_the_fermi_level_per_eV_per_atom_of_its_element": {"Gd 5d": 0.23, "Gd 4f": 0.016, "Co 3d": 0.82, "Si 3p": 0.27, "I 5p": 0.027}}, "structure": {"cell": {"a": 4.027, "c": 11.578}, "sites": [["Gd", "1a", 0, 0, 0], ["Gd", "1a", 0, 0, 0.3308], ["Co", "1b", "1/3", "2/3", 0.162], ["Si", "1c", "2/3", "1/3", 0.1688], ["I", "1b", "1/3", "2/3", 0.5156], ["I", "1c", "2/3", "1/3", 0.8158]], "relaxed_in": "r²SCAN+rVV10", "starting_structure": "a calculated one from the Open Quantum Materials Database"}, "ground_state": {"method": "r²SCAN+rVV10", "program": "our DFT code", "energy_above_hull_meV_per_atom": 0, "magnetic_order": "ferrimagnetic", "kind_of_order_is_decided_in_this_method": false}, "notes_on_the_results": {"notes": ["Part of Gd 5d lies far down, among the s bands, which pull its lower mark down to −7.7 eV, and can pull its centre too, which comes out at −2.68 eV, so neither is given as a value.", "Within 1.5 eV of the Fermi level the density of states, per eV and atom and averaged over about 0.1 eV, is highest (1.81) at −0.70 eV. It stays above half of that from −0.83 to −0.58 eV. Within 1.5 eV of the Fermi level it is lowest (0.18) at +0.50 eV.", "The remaining notes are on the crystal's structure and ground state.", "The magnetic order is undecided, since the lowest states are too close to rank with confidence."]}, "run_times": {"this_property": ["Our DFT code, r²SCAN+rVV10 single point with density of states (6 atoms, 300 k-points, 2,166-point k-mesh for the density of states, spin-polarised): 1.9 min on 16 vCPUs (Intel Xeon)."]}}